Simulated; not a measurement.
{"formula": "Tl2Pa2Se5", "space_group": "Cmce", "property": "refractive index and optical absorption", "method": {"name": "r²SCAN+rVV10 by independent particles, moved to HSE06's gap, without excitons, local fields, phonons or spin–orbit coupling", "program": "dft", "known_error": "In our test on PbTe, whose gap spin–orbit coupling nearly closes, this method falsely made it a solar cell of 28% efficiency."}, "notes": ["Spin–orbit coupling, which is left out, splits a partly filled f shell, and may change the gap and this spectrum markedly.", "The onsets share the error of HSE06's gap. We have no test on such magnets, and in our tests on four magnetic dioxides of actinides HSE06 missed the measured gap by 0.3 eV on average.", "The remaining notes are on the crystal's structure and ground state.", "Few compounds of Pa have been made, so a missing competing phase is likelier than usual.", "A partly filled 5f shell has several states in r²SCAN, and a calculation can end in one that is up to 0.1 eV per atom above the lowest, with another gap and another ranking of the magnetic orders.", "r²SCAN puts the filled 5f levels of protactinium too high and the empty ones too low, so the real gap may be much wider than r²SCAN's.", "The ground state's band edges weren't searched for again with spin–orbit coupling, so its gap with that may be too wide. The ground state's two gaps alone don't show whether spin–orbit coupling has inverted the bands.", "With spin–orbit coupling a gap in r²SCAN+rVV10 is usually too narrow, unless the bands are inverted, so it needn't be nearer the real one than the gap without.", "r²SCAN+rVV10 can choose the wrong magnetic order, or give one to a crystal that really has none."], "caution": "Some of these results are doubtful; see the notes after them.", "structure": {"cell": {"a": 15.997, "b": 7.922, "c": 7.914}, "sites": [["Tl", "8d", 0.2035, 0, 0], ["Pa", "8f", 0, 0.1605, 0.3498], ["Se", "4a", 0, 0, 0], ["Se", "16g", 0.1153, 0.1485, 0.6489]], "relaxed_in": "r²SCAN+rVV10", "starting_structure": "a calculated one from the Open Quantum Materials Database"}, "values": {"refractive_index_at_long_wavelengths": 3.09, "electronic_permittivity": 9.58, "refractive_index_at_589_nm": 3.11, "refractive_index_at_589_nm_by_polarisation": {"along a": 3.14, "along b": 3.12, "along c": 3.09}, "birefringence_at_long_wavelengths": 0.384, "birefringence_at_589_nm": 0.051, "abbe_number": null, "onset_of_direct_absorption_at_1_per_μm_eV": 1.23, "onset_above_band_gap_eV": 0.0, "onset_of_direct_absorption_at_10_per_μm_eV": 1.62, "direct_absorption_at_589_nm_per_μm": 7.2, "efficiency_of_an_ideal_solar_cell_0.5_μm_thick_by_direct_absorption_percent": 32.5}, "ground_state": {"method": "r²SCAN+rVV10", "program": "dft", "energy_above_hull_meV_per_atom": 7, "magnetic_order": "antiferromagnetic"}, "notes_on_the_results": {"notes": ["Spin–orbit coupling takes much of r²SCAN+rVV10's gap, so this spectrum, which lacks it, may be far from the real one.", "Every transition is moved up by 0.91 eV, which makes the least direct gap 1.23 eV, as in HSE06. That is also its band gap.", "The transition across r²SCAN+rVV10's least direct gap, at Γ, is weak: its Kane energy 2|p|²/m is 0.04 eV, as a mean over polarisations (0.00 along a, 0.08 along b and 0.03 along c). The first transition at that point whose mean Kane energy is 1 eV or more lies 3.00 eV higher.", "Some polarisation reaches 1 per μm at 1.23 eV, and at 1.37 eV all of them do, a spread of 0.14 eV. By axis, it is first reached at 1.37 eV along a, 1.23 eV along b and 1.24 eV along c.", "Up to 8 eV, the mean ε₂, smoothed by 0.1 eV, has peaks of 3.4 at 1.6 eV and 13 at 5.8 eV.", "Light of 589 nm lies above the direct gap, so the index there is the real part of a complex one, which we haven't tested and which can change fast with the wavelength. The mean index rises by 0.6914 from 656 to 486 nm, for an Abbe number of 3.0, which doesn't count, since the crystal absorbs at or near those wavelengths.", "Sunlight (AM1.5G) offers 38.5 mA/cm² above the band gap of 1.23 eV, of which a film 500 nm thick on a mirror, with no reflection at its front, absorbs 37.8. With only the radiative loss of a perfect absorber with that gap, a film's efficiency would be 32.5%. That is as uncertain as the absorption near the edge.", "The shift exceeds the gap that it corrects, so the strength of the absorption near the edge is uncertain. Where that absorption is strong, the index is uncertain too, even at long wavelengths. In a magnet one shift for all transitions is crude, and those within an ion's own shell, which colour many such crystals, are missing. With Tl and Pa, spin–orbit coupling could lower the edge by anything from almost nothing to about 1.2 eV, and no value from this spectrum is corrected for that. If p, d or f levels of Tl and Pa form a band edge, spin–orbit coupling mixes them, which can brighten a weak or forbidden transition, though not one that parity forbids, and can shrink the spread between polarisations. r²SCAN+rVV10 misplaces the f levels of Pa, so the transitions from or to them are unreliable.", "The remaining notes are on the crystal's structure and ground state.", "The ground state's moments on protactinium are the spins alone, without the orbital moments that spin–orbit coupling brings. The real moments on protactinium, and their order, may be quite different, or they may vanish.", "Against the structure on which the magnetic orders were first compared, the lowest one's relaxation shifts atoms by up to 0.06 Å."]}, "run_times": {"this_property": ["HSE06 single point with band energies, 2 runs (18 atoms, 3×3×3 k-mesh, bands at 5 k-points, spin-polarised): 6.4 to 9.3 min each on 32 vCPUs.", "PBEsol+U single point, 3 runs (18 atoms, 6 k-points, spin-polarised): 18 s to 2.4 min each on 4 vCPUs (AMD EPYC), summing to 3.4 min.", "PBEsol+U search for the lowest filling of the orbitals (18 atoms, 6 k-points, spin-polarised, light settings): 2.1 min on 4 vCPUs (AMD EPYC).", "r²SCAN+rVV10 single point with independent-particle optics, 2 runs (18 atoms, 90 k-points, spin-polarised): 3.6 min (1 k-point for the optics, 72 empty bands) and 36 min (138 empty bands, k·p interpolation between the k-points) on 32 vCPUs.", "Together these used 30 vCPU-hours."]}}